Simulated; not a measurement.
{"formula": "Pr2ZnGeO6", "space_group": "R-3", "property": "effective masses", "method": {"name": "r²SCAN without spin–orbit coupling or phonons, as the bare bands' conductivity masses, averaged over each edge's carriers at 300 K", "program": "Our DFT code and BoltzTraP2 26.3.1", "known_error": "We have no test with 4f electrons in the core, and in our tests against HSE06 with spin–orbit coupling, r²SCAN's mean masses were 8% off for the electrons of 12 semiconductors and 13% off for the holes of nine, which were mostly too light."}, "notes": ["A carrier's mass is the harmonic mean over directions.", "The distance to the next band is the least at one k-point, among the states within 0.1 eV of the edge.", "Real 4f levels, which are left out, can lie within the gap, and then take the place of a band edge.", "Coordinates of k are in the reciprocal axes of the conventional cell.", "The remaining notes are on the crystal's structure and ground state.", "Pr is calculated as trivalent, with its 4f electrons held in the core, so their moment and levels are left out. Its PAW file is pslibrary's, regenerated with an added f projector that was set by agreement with VASP.", "Pr's filled 4f level can really lie above the anions' bands, and narrow the gap greatly.", "The gap in r²SCAN is usually too narrow, unless a real 4f level lies inside it."], "values": {"electron_mass_mₑ": 0.52, "electron_masses_by_direction_mₑ": {"in the ab plane": 0.6, "along c": 0.41}, "electron_density_of_states_mass_mₑ": 0.52, "effective_density_of_conduction_states_at_300_K_per_cm3": 9.5e+18, "conduction_bottom_at": "Γ", "distance_to_the_next_conduction_band_eV": 0.65, "hole_mass_mₑ": 1.5, "hole_masses_by_direction_mₑ": {"in the ab plane": 1.8, "along c": 1.2}, "hole_density_of_states_mass_mₑ": 9.0, "effective_density_of_valence_states_at_300_K_per_cm3": 6.8e+20, "valence_top_at": "near k = (0, 0.29, 0.57)", "distance_to_the_next_valence_band_eV": 0.0}, "structure": {"cell": {"a": 5.554, "c": 13.17}, "sites": [["Pr", "6c", 0, 0, 0.2514], ["Zn", "3a", 0, 0, 0], ["Ge", "3b", 0, 0, 0.5], ["O", "18f", 0.0195, 0.4401, 0.2481]], "relaxed_in": "r²SCAN", "starting_structure": "a calculated one from the Alexandria database"}, "ground_state": {"method": "r²SCAN", "program": "our DFT code", "energy_above_hull_meV_per_atom": 19, "magnetic_order_without_4f_moments": "none"}, "run_times": {"this_property": ["Our DFT code, r²SCAN single point with band energies, 2 runs (10 atoms, 80 k-points): 11 s (bands at 78 k-points) and 13 s (bands at 1 k-point) on 4 vCPUs (Intel Xeon).", "Our DFT code, r²SCAN single point with band energies, 4 runs (10 atoms, 80 k-points): from 8 s (bands at 268 k-points) to 13 s (bands at 276 k-points) on 16 vCPUs (Intel Xeon), summing to 39 s.", "BoltzTraP2, band interpolation and Boltzmann transport (10 atoms, 4 bands, 590 irreducible k-points): 9 s on 4 vCPUs (AMD EPYC).", "Together these used 13 vCPU-minutes."]}}